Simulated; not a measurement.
{"formula": "Eu3Lu2Sb3O14", "space_group": "R-3m", "property": "relaxed structure and formation energy", "method": {"name": "r²SCAN", "program": "dft", "known_error": "On oxides and halides in our tests, it missed measured formation enthalpies by 0.07 eV per atom and volumes by 1% on average. Its competing phases and elements may have used any of our builds. Put on one zero, their energies agreed within 0.13 meV per atom in nine of ten, but about one magnetic run in fifty ended in another state."}, "notes": ["A learned potential took the relaxation's first steps, and DFT finished it. No distortion of lower symmetry was looked for, except any that an order of spins or orbitals brings, so the crystal may be unstable against one.", "The values with spin–orbit coupling rest on a further run, with no atom moved and the spins started along c. All the others leave it out.", "The hull is built from a list of measured and predicted phases of these elements, in the same method. Most of those were relaxed by a learned potential and then loosely by DFT, which in a few left the potential's cell as it was.", "The states at the Fermi level are averaged over about 0.1 eV.", "A label such as Lu1 counts that element's sites, in the structure's order.", "Our list of phases has no other structure of this formula, so none was compared.", "r²SCAN can make the volume of a compound of divalent Eu 5% too small.", "r²SCAN can choose the wrong magnetic order in a metal."], "caution": "Some of these results are doubtful; see the notes after them.", "structure": {"cell": {"a": 7.459, "c": 18.397}, "sites": [["Eu", "9d", 0.5, 0, 0.5], ["Lu", "3a", 0, 0, 0], ["Lu", "3b", 0, 0, 0.5], ["Sb", "9e", 0.5, 0, 0], ["O", "6c", 0, 0, 0.1152], ["O", "18h", 0.137, 0.863, 0.6837], ["O", "18h", 0.1456, 0.8544, 0.4384]], "relaxed_in": "r²SCAN", "before_relaxation": {"source": "a guess, made by putting other elements into another crystal's structure, and relaxing or resizing it with learned potentials", "space_group": "R-3m", "cell": {"a": 7.441, "c": 18.314}, "sites": [["Eu", "9d", 0.5, 0, 0.5], ["Lu", "3a", 0, 0, 0], ["Lu", "3b", 0, 0, 0.5], ["Sb", "9e", 0.5, 0, 0], ["O", "6c", 0, 0, 0.1143], ["O", "18h", 0.1373, 0.8627, 0.6839], ["O", "18h", 0.1447, 0.8553, 0.4389]]}}, "values": {"formation_energy_eV_per_atom": -2.741, "energy_above_hull_meV_per_atom": 3, "cohesive_energy_eV_per_atom": 5.59, "band_gap_eV": 0.0, "states_at_fermi_level_per_eV_per_atom": 0.7, "unenhanced_sommerfeld_coefficient_mJ_per_K2_per_mol_of_atoms": 1.65, "density_g_per_cm3": 7.84, "volume_Å3_per_atom": 13.43, "magnetic_order": "ferromagnetic", "kind_of_order_is_decided_in_this_method": false, "net_moment_μB_per_formula_unit": 19.9, "formation_energy_with_spin_orbit_eV_per_atom": -2.739, "band_gap_with_spin_orbit_eV": 0.0, "states_at_fermi_level_with_spin_orbit_per_eV_per_atom": 0.66, "dimensions_of_bonding": 3, "is_polar": false, "nearest_neighbours_Å": {"Sb–O": 1.95, "Lu–O": 2.12, "Eu–O": 2.35}, "neighbours": {"Eu": "8 O (2 at 2.35, 4 at 2.57 and 2 at 2.78 Å)", "Lu1": "8 O (2 at 2.12 and 6 at 2.56 Å, the nearest two 180° apart) [distorted LuO₈ hexagonal bipyramid]", "Lu2": "6 O at 2.20 Å [LuO₆ octahedron, angles 84 to 96°]", "Sb": "6 O (2 at 1.95 and 4 at 2.01 Å) [SbO₆ octahedron, angles 81 to 99°]", "O1": "1 Lu at 2.12 Å and 3 Eu at 2.35 Å", "O2": "2 Sb at 2.01 Å (136° apart), 1 Lu at 2.56 Å and 1 Eu at 2.78 Å", "O3": "1 Sb at 1.95 Å, 1 Lu at 2.20 Å and 2 Eu at 2.57 Å"}, "shortest_distances_of_other_pairs_Å": {"Eu–Eu": 3.73, "Eu–Lu": 3.73, "Lu–Sb": 3.73, "Sb–Sb": 3.73, "Eu–Sb": 3.75}, "lowest_mixture_of_other_formulas": [{"formula": "Eu5Sb3O14", "space_group": "R-3m", "share_of_atoms": 0.6, "formation_energy_eV_per_atom": -2.626, "structure_is_by_analogy": true}, {"formula": "Lu3SbO7", "space_group": "C222_1", "share_of_atoms": 0.24, "formation_energy_eV_per_atom": -3.2, "structure_is_from": "the Materials Project"}, {"formula": "LuSbO4", "space_group": "P2_1/c", "share_of_atoms": 0.087, "formation_energy_eV_per_atom": -2.601, "structure_is_from": "the Materials Project"}, {"formula": "Lu3Sb5O12", "space_group": "I-43m", "share_of_atoms": 0.073, "formation_energy_eV_per_atom": -2.385, "structure_is_from": "the Materials Project"}], "energy_above_that_mixture_meV_per_atom": 3}, "notes_on_the_results": {"notes": ["Through its 8 O, Eu shares edges with 4 Eu, 4 Lu and 4 Sb. Through its 8 O, Lu1 shares edges with 6 Eu and 6 Sb. Through its 6 O, Lu2 shares edges with 6 Eu, and corners with 6 Sb. Through its 6 O, Sb shares edges with 4 Eu and 2 Lu, and corners with 2 Lu and 4 Sb (Sb–O–Sb 136°).", "The formation energy is relative to distorted bcc Eu (antiferromagnetic in r²SCAN), hcp Lu (ferromagnetic in r²SCAN, unlike the real metal; the moments lower that metal by about 25 meV per Lu atom), rhombohedral Sb and O₂ molecules.", "The relaxed crystal is itself among the listed phases, one built by analogy with a form of Pr₃Mn₂Sb₃O₁₄.", "The magnetic order is undecided, since the lowest states are too close to rank with confidence.", "It has no gap, as the valence and conduction bands overlap, by at least 0.39 eV. r²SCAN puts europium's filled 4f states too high, which often closes a gap, and then makes its magnetic order unreliable. In that functional the crystal's electrons nearly fill whole bands, so the real one may well be a semiconductor."]}, "run_times": {"relaxation_and_ground_state": ["The learned potential PET-OMat, first guess at the structure, which DFT may not use (22 atoms): 13 s on 4 vCPUs (AMD EPYC).", "r²SCAN single point (22 atoms, 3×3×3 k-mesh, spin-polarised): 32 s on 4 vCPUs (Intel Xeon).", "r²SCAN single point, 11 runs (spin-polarised): from 7 s (22 atoms, 98 k-points, light settings) to 80 s (44 atoms, 64 k-points, light settings) on 16 vCPUs (Intel Xeon), summing to 7.2 min.", "r²SCAN relaxation (22 atoms, 5×5×5 k-mesh, spin-polarised, 6 steps): 37 s on 16 vCPUs (Intel Xeon).", "r²SCAN single point with band energies (22 atoms, 400 k-points, bands at 101 k-points, spin-polarised): 96 s on 16 vCPUs (Intel Xeon).", "r²SCAN single point with density of states (22 atoms, 4×4×4 k-mesh, 8×8×8 k-mesh for the density of states, spin-polarised): 42 s on 16 vCPUs (Intel Xeon).", "r²SCAN+SOC single point with density of states (22 atoms, 4×4×4 k-mesh, 8×8×8 k-mesh for the density of states): 2.4 min on 16 vCPUs (Intel Xeon).", "Together these used 3.4 vCPU-hours."]}}